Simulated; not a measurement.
{"formula": "SrAg2GaF8", "space_group": "P2/m", "property": "refractive index and optical absorption", "method": {"name": "r²SCAN by independent particles, moved to HSE06's gap, without excitons, local fields, phonons or spin–orbit coupling", "program": "dft", "known_error": "We have no test on magnets, and in our tests on 54 other crystals with direct gaps over 1.2 eV, it missed the refractive index measured below the gap by 3% on average."}, "notes": ["The onsets share the error of HSE06's gap. We have no test on such magnets, and in our tests on 44 magnetic insulators of 3d metals HSE06 missed the measured gap by 0.7 eV on average.", "Coordinates of k are in the reciprocal axes of the conventional cell.", "The remaining notes are on the crystal's structure and ground state.", "r²SCAN can choose the wrong magnetic order, or give one to a crystal that really has none."], "caution": "Some of these results are doubtful; see the notes after them.", "values": {"refractive_index_at_long_wavelengths": 2.22, "electronic_permittivity": 4.93, "refractive_index_at_589_nm": 1.42, "refractive_index_at_589_nm_by_polarisation": {"along b": 0.87, "at 7° from a": 1.54, "nearly perpendicular to the ab plane": 1.69}, "birefringence_at_long_wavelengths": 1.525, "birefringence_at_589_nm": 0.824, "abbe_number": null, "onset_of_direct_absorption_at_1_per_μm_eV": 0.88, "onset_above_band_gap_eV": 0.07, "onset_of_direct_absorption_at_10_per_μm_eV": 0.92, "direct_absorption_at_589_nm_per_μm": 1.1, "efficiency_of_an_ideal_solar_cell_0.5_μm_thick_by_direct_absorption_percent": 16.8}, "structure": {"cell": {"a": 4.555, "b": 7.035, "c": 5.331, "beta": 96.16}, "sites": [["Ag", "2i", 0, 0.2618, 0], ["Sr", "1g", 0.5, 0, 0.5], ["Ga", "1h", 0.5, 0.5, 0.5], ["F", "2m", 0.0267, 0, 0.2409], ["F", "2n", 0.1365, 0.5, 0.2808], ["F", "4o", 0.3874, 0.2999, 0.7084]], "relaxed_in": "r²SCAN", "starting_structure": "a calculated one from the Alexandria database"}, "ground_state": {"method": "r²SCAN", "program": "dft", "energy_above_hull_meV_per_atom": 64, "magnetic_order": "ferromagnetic", "kind_of_order_is_decided_in_this_method": false}, "notes_on_the_results": {"notes": ["Every transition is moved up by 0.48 eV, which makes the least direct gap 0.88 eV, as in HSE06. The band gap in HSE06 is 0.81 eV, and without phonons nothing is absorbed between the two.", "The transition across r²SCAN's least direct gap, at the zone-boundary point k = (0, 0.5, 0), is weak: its Kane energy 2|p|²/m is 0.13 eV, as a mean over polarisations. No transition at that point up to 3.0 eV higher has a mean Kane energy of 1 eV. But absorption is strong just above that gap, so the transition across the least direct gap doesn't describe the edge.", "Some polarisation reaches 1 per μm at 0.88 eV, and each has done so by 2.01 eV. But they don't all reach it at once until 3.19 eV.", "Up to 8 eV, the mean ε₂, smoothed, has peaks of 11 at 1.0 eV, 0.13 at 2.2 eV, 0.96 at 3.5 eV and 0.67 at 4.4 eV.", "Light of 589 nm lies above the direct gap, so the index there is the real part of a complex one, which we haven't tested and which can change fast with the wavelength. The mean index rises by 0.2250 from 656 to 486 nm, for an Abbe number of 1.8, which doesn't count, since the crystal absorbs at or near those wavelengths.", "Sunlight (AM1.5G) offers 53.9 mA/cm² above the band gap of 0.81 eV, of which a film 500 nm thick on a mirror, with no reflection at its front, absorbs 35.3 by direct transitions. With only the radiative loss of a perfect absorber with that gap, a film's efficiency would be 16.8%. That is as uncertain as the absorption near the edge.", "The shift exceeds the gap that it corrects, so the strength of the absorption near the edge is uncertain. Where that absorption is strong, the index is uncertain too, even at long wavelengths. In a magnet one shift for all transitions is crude, and those within an ion's own shell, which colour many such crystals, are missing.", "The remaining notes are on the crystal's structure and ground state.", "The magnetic order is undecided, since the lowest states are too close to rank with confidence.", "The gap depends on the order: in r²SCAN and on the same k-points, another state, with opposed spins and no net moment, has a gap that is 0.22 eV wider.", "Without a U, the gap in r²SCAN of a compound with moments on an open d shell can be several times too narrow."]}, "run_times": {"this_property": ["HSE06 single point with band energies (12 atoms, 40 k-points, bands at 5 k-points, spin-polarised): 25 s on 16 vCPUs (AMD EPYC).", "PBEsol+U single point, 2 runs (12 atoms, 20 k-points, spin-polarised): 8 s each on 4 vCPUs (AMD EPYC).", "PBEsol+U search for the lowest filling of the orbitals (12 atoms, 20 k-points, spin-polarised, light settings): 7 s on 4 vCPUs (AMD EPYC).", "HSE06 single point with band energies (12 atoms, 40 k-points, bands at 5 k-points, spin-polarised): 3.4 min on 16 vCPUs (AMD EPYC).", "r²SCAN single point with independent-particle optics, 2 runs (12 atoms, 256 k-points, spin-polarised): 33 s (1 k-point for the optics, 20 empty bands) and 4.2 min (42 empty bands) on 16 vCPUs (AMD EPYC).", "Together these used 2.3 vCPU-hours."]}}